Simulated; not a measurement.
{"formula": "Ru3Zn", "space_group": "P-6m2", "property": "plasma frequency and Fermi velocity", "method": {"name": "r²SCAN", "program": "The DFT code and BoltzTraP2 26.3.1", "known_error": "In our tests on 28 metals, its plasma frequencies missed the measured ones by 13% in the median and were mostly too high, most of all in the magnets Fe and FeSn, at 1.7 and 2.6 times the measured."}, "notes": ["BoltzTraP2 interpolated the bands from 305 irreducible k-points. The sums over the Fermi surface are at 300 K, without spin–orbit coupling. The plasma frequency is Drude's, unscreened. All electrons are taken to have one mean free path λ, which isn't calculated. Correlations that make electrons heavier are left out."], "values": {"plasma_frequency_eV": 5.86, "rms_fermi_velocity_1e5_m_per_s": 5.96, "resistivity_times_mean_free_path_1e-16_ohm_m2": 8.8, "lowest_plasma_frequency_eV": 3.42, "highest_plasma_frequency_eV": 6.76, "resistivity_times_mean_free_path_along_best_axis_1e-16_ohm_m2": 6.75, "resistivity_times_mean_free_path_along_worst_axis_1e-16_ohm_m2": 22.4}, "structure": {"cell": {"a": 2.712, "c": 8.527}, "sites": [["Ru", "1a", 0, 0, 0], ["Ru", "2h", "1/3", "2/3", 0.2427], ["Zn", "1b", 0, 0, 0.5]], "relaxed_in": "r²SCAN", "starting_structure": "a calculated one from the Alexandria database"}, "ground_state": {"method": "r²SCAN", "program": "dft", "energy_above_hull_meV_per_atom": 37, "magnetic_order": "none"}, "notes_on_the_results": {"notes": ["The plasma frequency is 6.76 eV in the ab plane and 3.42 along c, with a root mean square of 5.86. On their own k-mesh, these sums have 0.50 states per eV and atom at the Fermi level.", "The resistivity times λ is 6.75 × 10⁻¹⁶ Ω m² in the ab plane and 22.4 along c, with a harmonic mean of 8.80."]}, "run_times": {"this_property": ["r²SCAN single point with band energies, 3 runs (4 atoms, 1,125 k-points): from 13 s (bands at 132 k-points) to 42 s (bands at 320 k-points) on 4 vCPUs (Intel Xeon), summing to 72 s.", "BoltzTraP2, band interpolation and Boltzmann transport, 2 runs (4 atoms, 7 bands): 11 s (305 irreducible k-points) and 12 s (132 irreducible k-points) on 4 vCPUs (AMD EPYC).", "Together these used 6.3 vCPU-minutes."]}}